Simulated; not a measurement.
{"step": "MoO2(acac)2* → MoO2(CH3C(O)CC(CH3)O)(acac)* + H*", "covered_by": "O*, 8 in the cell, or 4.6 a nm²", "abbreviations": {"acac": "acetylacetonate, C5H7O2"}, "face": "Mo(110)", "about": "Part of a network of reactions for the thermal atomic layer deposition of Mo on itself. The slab was cut from the crystal at rev-vdW-DF2's lattice (a = 3.149 Å), and is 6.7 Å thick, with its lowest 50% of atoms held. In rev-vdW-DF2's tests of this slab with Cl, CO and an adatom, a finer k-mesh than the energies' moved an energy of adsorption by up to 0.03 eV (1.5%), a wider cell (where the site was the same) by 0.02 eV (0.8%), and more held layers by 0.02 eV (0.9%), where the percentages are of those energies' mean size. ", "method": "Plane-wave PAW DFT in our DFT code. rev-vdW-DF2 made the structures and vibrations, from starts that learned potentials proposed, and r²SCAN+rVV10, optB88-vdW and RPBE are single points on those structures. optB88-vdW is close kin to rev-vdW-DF2, so their agreement shows little. RPBE has no dispersion, so it binds large fragments too weakly, to the slab and to each other. A star marks what is adsorbed. Energies are electronic, with no zero-point energy unless they say so. PET-MAD ran with D3 dispersion. The slab is Mo100, with its lowest 50 atoms held, in a cell of 1.75 nm² by 25 Å, with a dipole correction. Its k-mesh is 2×2 shifted for structures and 3×3 for energies, which are extrapolated from a Gaussian smearing of 0.2 eV. Each energy had a search for lower electronic states. rev-vdW-DF2's also tested for a magnet, and the other methods have spin only where it found one. In a bond or a structure the slab's atoms are marked (s) and the layer's (l), and z is from the slab's highest atom under the layer alone. Atoms count as bonded within 1.22 times the sum of their covalent radii plus 0.1 Å, and hollows of different stacking aren't told apart. Wavenumbers are with the slab held still, so by the reduced mass the stretch of a bond to one of its atoms is too low, by up to about half where that atom is much the lighter. The layer is held still too, so the stretch of a heavy atom's bond to one of its light atoms can be several times too low. The layer's copies are spectators, and whatever the equation names is added to them. Every structure has that same count, which stay whole on the slab but are arranged anew, and its energy is taken against the layer alone, as its own search arranged it, which needn't be the lowest way. What is added can squeeze the spectators into the rest of a small cell, which can cost more than on a wide face at this coverage. Only a metal atom that is added, bare or in a complex, may bond to spectators, and not if one of its ligands is their like. Any other bond to one counts as another species, and so as another step. Whether such a layer would form, or last at a process's temperature, isn't tested here. Each reactant and product is at its lowest found, in a cell of its own with the whole layer. But MoO2(acac)2* was sought by landing the free molecule, so a lower form may lie behind a barrier. A path may pass through such a form, and the values still count from the given one.", "the_layer_alone_in_rev-vdW-DF2": {"copies_by_their_bonds": {"O to 3 Mo": 8}}, "search": "The learned potential PET-MAD began 18 scans and 40 guesses with the bonds half made, tried tops in 80 further arrangements of the spectators, and refined the lowest. DFT tried 2 of its lowest paths, and a lower one may exist. Moves between sites, of the spectators too, are taken to be faster than the step.", "known_errors": ["Against 15 barriers of small molecules on Ru, Rh, Ir and NiAl, derived from measurements (three are those of functionals that match molecular beams, one of them RPBE), the mean absolute error was 0.41 eV (46% of the mean size) in rev-vdW-DF2, 0.50 (55%) in r²SCAN+rVV10, 0.35 (39%) in optB88-vdW and 0.16 (18%) in RPBE. On average rev-vdW-DF2 put the 7 from the gas 0.56 eV (77%) too low, the 5 splittings on the surface 0.29 eV (31%) too low and the 3 recombinations 0.28 eV (22%) too high. In rev-vdW-DF2, 29 differences between them of over 0.2 eV (0.87 on average) were 58% off, and 86% had the right sign. So rev-vdW-DF2 missed our pass mark (0.2 eV and 25%, with differences under 50% off and 85% right in sign). RPBE met it. Trends between faces are barely tested. No measured case had a halogen, a precursor or a large ligand, or was on Mo or a silicide.", "In all 26 whole reactions that were checked against tabulated enthalpies (of metal halides, carbonyls and RuO₄), all four methods put the way from the gaseous precursor to the film too far uphill, by a mean 1.6 to 1.9 eV a molecule (47% to 57% of the mean size). Their spread doesn't show this error, and how it's shared among the steps is unknown.", "That check is of clean faces. Among spectators only two values were checked, water's binding among O on Ru and CO's barrier to burning among O on Rh (with 0.44 of a layer, against the measured 0.5), and the mean absolute error was 0.18 eV (20% of the mean size) in rev-vdW-DF2, 0.33 (37%) in r²SCAN+rVV10, 0.18 (21%) in optB88-vdW and 0.27 (30%) in RPBE. These are too few for a pass.", "A lower arrangement may exist. A fragment that is no step's reactant has seldom had such a start.", "Of 161 random states and tops on covered faces, a search twice as long from another seed found one lower by over 0.1 eV for 29 (18%), by 1.12 eV at most, and only a higher one for 25. It found one for 1 of the 2 that had none.", "In 14 random cases with no spin in the narrower cells, VASP's r²SCAN+rVV10 gave the saddles' heights over their two ends within 0.008 eV of this program's on average (1.0% of their mean size), and 0.04 eV at worst."], "outcome": "The top is a saddle that was converged on DFT's forces, with a negative curvature along its mode. DFT relaxations from its two sides gave the structures before and after it. Those could stop at 0.05 eV/Å, so either may be a shelf and no true minimum.", "top_above_the_reactants_eV": {"covered": {"rev-vdW-DF2": 0.78, "r²SCAN+rVV10": 0.86, "optB88-vdW": 0.89, "RPBE": 0.91, "range": "0.13 eV, 15% of their mean size (0.11 eV without RPBE)"}, "clean": {"r²SCAN+rVV10": 0.68, "optB88-vdW": 0.68, "RPBE": 0.7}}, "top_above_the_free_molecule_eV": {"covered": {"rev-vdW-DF2": -4.87, "r²SCAN+rVV10": -5.48, "optB88-vdW": -4.74, "RPBE": -1.31, "range": "4.17 eV, 102% of their mean size (0.74 eV without RPBE)", "signs": "agree"}, "clean": {"rev-vdW-DF2": -5.41, "r²SCAN+rVV10": -5.99, "optB88-vdW": -5.27, "RPBE": -2.04}}, "rise_of_the_top_from_the_clean_face_eV": {"rev-vdW-DF2": 0.53, "r²SCAN+rVV10": 0.5, "optB88-vdW": 0.53, "RPBE": 0.73, "range": "0.23 eV, 40% of their mean size (0.03 eV without RPBE)", "signs": "agree"}, "entrance": "PET-MAD pressed the molecule through the layer onto the slab and lifted it off in several ways, and DFT relaxed only the highest point of the lowest one or two, with the height of its centre held and springs that keep its bonds from stretching far, which can raise it. A point whose layer then moved by over 0.8 Å is passed over, so the easiest way in may be lower. It lay 3.3 Å from the slab, and at -0.85 eV against the free molecule in rev-vdW-DF2. So no clear barrier over the gas was seen, but the potential may hide one further in. In rev-vdW-DF2 it takes 0.6 eV/Å to hold it there, so it's on a steep slope, and the top lies elsewhere.", "rates": {"about": "By transition-state theory, at kT/h over the highest in free energy of the top and the two sides, with no tunnelling, diffusion or count of equivalent paths. Where two fragments meet, a constant is per site, and is to be multiplied by both coverages. The adsorbate's atoms vibrate harmonically on a rigid slab, with imaginary modes and those under 50 cm⁻¹ raised to that, which understates the entropy of what is loosely bound. They leave out the layer's own vibrations and the entropy of its arrangements. The products apart have no energy here, so no rise to them is counted.", "°C": [200, 300, 400], "forward": {"rev-vdW-DF2_zero_point_change_to_the_top_eV": -0.17, "rev-vdW-DF2_prefactor_over_the_top_at_300_°C_per_s": "4.6e+12", "log10_rate_constant_per_s": {"rev-vdW-DF2": [6.1, 7.3, 8.1], "r²SCAN+rVV10": [5.2, 6.6, 7.6], "optB88-vdW": [4.9, 6.3, 7.3], "RPBE": [4.6, 6.1, 7.1], "range": [1.5, 1.2, 1.0], "range_without_RPBE": [1.2, 1.0, 0.8]}}, "from_the_gas": {"about": "Of an ideal gas that is trapped at every collision, and then either leaves or takes this step, on 15 sites a nm². It assumes a free way to where the path begins, which may be a ready hole in the layer, so the real chance may be orders of magnitude lower.", "collisions_per_site_and_s_at_10_Pa": [4500.0, 4100.0, 3700.0], "log10_chance_per_collision_if_the_way_in_is_free": {"rev-vdW-DF2": [0.0, 0.0, 0.0], "r²SCAN+rVV10": [0.0, 0.0, 0.0], "optB88-vdW": [0.0, 0.0, 0.0], "RPBE": [0.0, 0.0, 0.0], "range": [0.0, 0.0, 0.0], "range_without_RPBE": [0.0, 0.0, 0.0]}}}, "in_rev-vdW-DF2": {"apart": {"MoO2(acac)2*": "Mo to 4 Mo; C to 1 Mo (×2); C to 3 Mo; H to 1 Mo; O to 1 Mo; O to 3 Mo (×2)"}, "along_the_path": {"before": {"eV_against_the_top_on_the_structures_mesh": -0.64, "parting_C8–H9_Å": 1.13, "bonded": "Mo to 4 Mo; C to 2 Mo; H to 1 Mo; C to 1 Mo; O to 1 Mo; O to 3 Mo (×2)"}, "top": {"eV_against_the_top_on_the_structures_mesh": 0.0, "parting_C8–H9_Å": 1.59, "bonded": "Mo to 4 Mo; C to 3 Mo; H to 2 Mo; C to 1 Mo; O to 1 Mo; O to 3 Mo (×2)"}, "after": {"eV_against_the_top_on_the_structures_mesh": -1.03, "parting_C8–H9_Å": 2.91, "bonded": "Mo to 4 Mo; C to 3 Mo; H to 3 Mo; C to 1 Mo; O to 1 Mo; O to 3 Mo (×2)"}}, "at_the_top": {"bonds_to_the_slab_Å": {"Mo1–Mo(s)": [2.61, 2.96, 2.97, 3.22], "C8–Mo(s)": [2.25, 2.34, 2.42], "H9–Mo(s)": [1.93, 2.13], "C10–Mo(s)": [2.18], "O15–Mo(s)": [2.04], "O30–Mo(s)": [2.03, 2.09, 2.19], "O31–Mo(s)": [2.09, 2.1, 2.12]}, "own_bonds_Å": {"C2–C6": 1.5, "Mo1–O7": 2.07, "C6–O7": 1.31, "C6–C8": 1.45, "C8–C10": 1.55, "C10–C11": 1.51, "Mo1–O15": 2.12, "C10–O15": 1.42, "C16–C20": 1.5, "Mo1–O21": 2.04, "C20–O21": 1.29, "C20–C22": 1.4, "C22–C24": 1.4, "C24–C25": 1.5, "Mo1–O29": 2.06, "C24–O29": 1.29, "Mo1–O30": 2.21, "Mo1–O31": 2.09}, "bader_charge_e": -2.71, "bader_charges_e": {"Mo1": 1.73, "C2": 0.01, "C6": 0.68, "O7": -1.08, "C8": -0.53, "C10": 0.23, "C11": 0.03, "O15": -1.05, "C16": 0.02, "C20": 0.72, "O21": -1.11, "C22": -0.03, "C24": 0.73, "C25": 0.02, "O29": -1.11, "O30": -1.09, "O31": -1.09}, "work_function_eV": {"the_layer_alone": 5.01, "with_it": 4.23}, "wavenumbers_cm-1": "1110i 41 50 56 80 91 95 106 115 132 155 160 166 171 181 185 217 227 231 252 268 281 293 305 322 360 378 393 415 420 442 450 459 476 489 498 524 536 553 568 584 642 644 663 707 776 790 839 891 932 937 975 988 1001 1007 1014 1017 1019 1053 1102 1174 1240 1271 1279 1312 1340 1343 1345 1347 1351 1394 1412 1414 1415 1421 1422 1430 1432 1511 1520 2912 2920 2939 2947 2982 2986 3000 3003 3012 3019 3052 3055 3119", "to_the_nearest_spectators_Å": ["H26–O(l) 2.85", "O30–O(l) 2.87", "H4–O(l) 3.08"], "structure_Å": "Mo1 0.00 0.00 2.14; C2 3.66 -1.87 3.23; H3 3.81 -1.62 4.30; H4 3.17 -2.86 3.20; H5 4.63 -1.92 2.73; C6 2.78 -0.81 2.64; O7 1.63 -0.63 3.25; C8 3.17 0.13 1.62; H9 4.70 0.47 1.36; C10 2.70 1.57 1.94; C11 3.23 2.21 3.20; H12 2.82 1.70 4.10; H13 4.33 2.17 3.23; H14 2.93 3.27 3.24; O15 1.29 1.67 1.92; C16 -2.36 2.66 4.60; H17 -1.56 3.13 5.20; H18 -3.27 2.57 5.20; H19 -2.55 3.33 3.75; C20 -1.88 1.34 4.07; O21 -0.77 1.39 3.43; C22 -2.61 0.17 4.29; H23 -3.54 0.24 4.86; C24 -2.17 -1.11 3.93; C25 -2.95 -2.33 4.32; H26 -3.35 -2.81 3.40; H27 -3.78 -2.10 4.99; H28 -2.28 -3.06 4.79; O29 -1.10 -1.35 3.25; O30 -2.03 0.12 1.26; O31 0.43 -1.82 1.21; Mo(s) 0.90 1.73 -0.08; Mo(s) 1.91 -0.88 0.05; Mo(s) -1.76 1.77 0.11; Mo(s) -0.86 -0.87 -0.17; Mo(s) 3.67 1.74 -0.01; Mo(s) 4.63 -0.81 -0.07; Mo(s) -3.51 -0.83 -0.04; Mo(s) -0.09 -3.42 -0.04; O(l) -4.10 -4.31 1.10; O(l) -4.89 0.06 1.14; O(l) 2.24 -4.92 1.11"}}, "doubts": ["Some of these results are doubtful; see the notes after them."], "notes_on_the_results": {"doubts": ["In rev-vdW-DF2 1 of 4 starts of MoO2(acac)2* on the clean face didn't stay as they were. The lowest of those became MoO(acac)2* + O*, 0.04 eV below the given state, which may be short-lived."]}, "run_times": ["a search for a fragment's layers with the learned potential PET-MAD (137 atoms): 3,365 s on 16 vCPUs (AMD EPYC).", "anneals by molecular dynamics, and relaxations with a learned potential, and not DFT (108 atoms): 168 s on one shared H100.", "relaxations with a learned potential, and not DFT (108 atoms): 2 s on one shared H100.", "rev-vdW-DF2 relaxation of a slab in our DFT code, 4 runs (108 atoms): 84 to 111 s each on 16 vCPUs (AMD EPYC).", "rev-vdW-DF2 single point on a slab in our DFT code, with a search for lower electronic states, 3 runs (108 atoms): 52 to 416 s each on 16 vCPUs (AMD EPYC).", "a search for a fragment's poses with the learned potential PET-MAD (131 atoms): 2,301 s on 16 vCPUs (AMD EPYC).", "a search for a step's saddles with the learned potential PET-MAD, 2 runs (131 to 139 atoms): 603 to 1,827 s each on 16 vCPUs (AMD EPYC).", "a search for a fragment's poses among spectators with the learned potential PET-MAD (139 atoms): 1,574 s on 16 vCPUs (AMD EPYC).", "rev-vdW-DF2 search for a saddle and its ends in our DFT code, with the learned potential PET-MAD choosing the steps (139 atoms): 2,339 s on 16 vCPUs (AMD EPYC).", "r²SCAN+rVV10 single point on a slab in our DFT code, with a search for lower electronic states, 2 runs (108 to 139 atoms): 312 to 346 s each on 16 vCPUs (AMD EPYC).", "optB88-vdW single point on a slab in our DFT code, with a search for lower electronic states, 2 runs (108 to 139 atoms): 77 to 131 s each on 16 vCPUs (AMD EPYC).", "RPBE single point on a slab in our DFT code, with a search for lower electronic states, 2 runs (108 to 139 atoms): 122 to 133 s each on 16 vCPUs (AMD EPYC, Intel Xeon).", "a run of our DFT code that needed more memory (139 atoms): 409 s on 16 vCPUs (AMD EPYC).", "rev-vdW-DF2 single point on a slab in our DFT code, with a search for lower electronic states (139 atoms): 370 s on 32 vCPUs (Intel Xeon).", "rev-vdW-DF2 force constants of an adsorbate by finite differences in our DFT code, 6 runs (139 atoms): 1,264 to 3,805 s each on 16 vCPUs (AMD EPYC, Intel Xeon)."]}